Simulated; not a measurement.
{"defect": "a vacancy of O", "place": "7.1 Å from the electrode's outer plane at interface 1, in the monoclinic HfO₂", "stack": "monoclinic HfO₂(010) between TiN(001) electrodes with 7.5 more O per nm²", "series": ["A vacancy of O (4-fold in the interior), in a stack of monoclinic HfO₂(010) between TiN(001) electrodes with 7.5 more O per nm², by its depth"], "model": "The clean cell has 304 atoms and an area of 107 Å², with sides of 10.6 and 10.7 Å. It repeats the electrode and the oxide with no vacuum, so it's a shorted capacitor with two interfaces, whose outer planes of metal are 21.9 Å apart. The electrode is 5 atomic planes of rock-salt TiN(001). It's strained by +2.5% and −3.0% in the plane, to fit the oxide, which has r²SCAN's lattice. The oxide has 8 O atoms beyond its formula for each interface. From interface 1 to 2, its planes of 8 cations have 16, 16, 16, 16, 16, 16, 16 and 16 O atoms before, between and after them. The learned potential PET-MAD annealed its faces from 2200 K, with springs that kept the electrode whole and the layers from mixing. r²SCAN took the lowest of 3 such stacks, tried 14 local disturbances on it (none of the last round lowered it by over 0.06 eV), and relaxed its atoms and period. It is one model, and a real interface has many structures.", "method": "Plane-wave PAW DFT, with waves that fade out about a cutoff of 510 eV and end at 561, a shifted 2×2×1 k-mesh and 0.2 eV of Gaussian smearing, extrapolated to none. The meta-GGA r²SCAN and the screened hybrid HSE06 each relaxed all the atoms, and the meta-GGA LAK is a single point on r²SCAN's structures. Each functional's last run had a search for lower electronic states, and a free spin unless a note says otherwise. A hybrid gives the oxide the widest gap of these, and is the least suited to the metal. The learned potential PET-MAD relaxed 11 starts at this site. r²SCAN relaxed 2 of the resulting forms and the unrelaxed site, and then the lowest with its ions moved as for a higher and a lower charge. HSE06 began from r²SCAN's lowest, from any near rival of another charge, from the unrelaxed site, and with those moves if a level lay near the Fermi level. Before r²SCAN's lowest form was chosen, another learned potential relaxed 64 distortions of the best so far, and r²SCAN relaxed 1 of the new forms that it gave. The lattice is the clean stack's. Every formation energy includes r²SCAN's step to a 4×4×1 mesh, which is −0.03 eV. The oxide's band edges are its bulk's in the same functional, lined up by the potential at its inner atoms. The cell is neutral, so any charge on the defect comes from the electrodes, whose Fermi level sets it. Every value is for this cell's 9.4 × 10¹³ defects per cm², with no correction to a lone defect. Inside the oxide that density favours smaller charges, lowers a positive defect's levels and raises a negative one's. No value has vibrations or temperature.", "known_errors": "Against 10 measured barriers for electrons, in stacks with stoichiometric interfaces, HSE06 was 1.34 eV off on average (42% of their size), mostly too low. That failed our check, as it did no better between like cases than predicting no change. Against 8 measured barriers for electrons, in stacks with oxidised interfaces, HSE06 was 0.80 eV off on average (25% of their size), mostly too low. That failed our check, as it did no better between like cases than predicting no change. A defect's shift of the barrier had the measured sign in 9 of 9 cases in HSE06, as a median over sites, though 7 of those medians were under 0.1 eV. No formation energy or size of a shift was checked. Where this model's barriers differ from a real gate's, a defect inside the oxide can take another charge there, and its energy differs by about its charge times that. In r²SCAN, doubling the cell's area (at one k-point) lowered the formation energies of charged defects inside the oxide by 0.07 to 0.21 eV in HfO₂ (four cases, averaging 3.5% of their mean size) and by 0.4 to 0.5 eV in SiO₂ (three, 23%). It moved two in amorphous Al₂O₃ by −0.1 and +0.7 eV, the second of which had rebuilt the small cell's glass, and two at an interface by up to 0.06 eV. A harder search, from other random starts, agreed within 0.02 eV in 22 of 23 sampled cases, and lowered one O vacancy in a glass by 1.4 eV (23%). Both used only PET-MAD. Further starts from another learned potential lowered 5 of 50 cases by over 0.1 eV, by a median of 0.4 eV (19%) and up to 4.8, and the method says whether this case had those. No search annealed, so a lower form can still be missed, above all in a glass.", "notes": ["It's only metastable here: a relaxation in which the vacancy hopped or its surroundings rebonded gave a lower formation energy, of about 5.27 eV in r²SCAN.", "In HSE06 charge +1 is only 0.03 eV higher.", "By a continuum model that is good to about a factor of two, with a charge of +2 its periodic copies raise the formation energy by roughly 0.2 eV, against a lone defect's between the same electrodes."], "conventions": "A formation energy exchanges atoms with O₂ molecules. Edges and peaks count from the Fermi level, and the near atoms' places from the defect, with z rising through the oxide from interface 1 to 2. The barrier runs from the Fermi level to the oxide's conduction edge, and HSE06's is for its own relaxed stack. The bands' shift fades towards a far electrode because the two are shorted. A peak is one in the density of Kohn–Sham states on the oxide's atoms near the defect, between −5 and +2.8 eV, and isn't a charge transition level. An orbital of both spins that lay wholly on those atoms would count as two states. The defect's charge state counts from the clean site, and is inferred from the count of electrons, the spin and the electrode's gain of Bader electrons, where those agree. Other charge states are given if they were found within 0.7 eV in r²SCAN, or 0.35 in HSE06. The electrode's gain is a tenth to four fifths of the charge, since the oxide's polarisation offsets part of it, and its outer layer can take part. The energy of moving this site's O atom elsewhere is the vacancy's formation energy plus that of the O in its new place, in a separate cell with r²SCAN's structure, so the two don't interact. A negative scavenging energy means that the electrode's interior would take it. An O that is added at the interface often takes another's site and pushes that one along it or into the oxide, so its energy depends on this model's structure.", "the_site_in_the_clean_stack_in_r²SCAN": [{"atom": "O168", "bonds_angstrom": ["Hf 2.12", "Hf 2.18", "Hf 2.21", "Hf 2.27"], "bader_charge": -1.39}], "formation_energy_eV": {"HSE06": 5.97, "LAK": 6.28, "r²SCAN": 6.22}, "inferred_charge_state": {"HSE06": "+2", "LAK": "+1", "r²SCAN": "+1"}, "other_charge_states_found_eV_higher": {"HSE06": {"+1": 0.03}}, "scavenging_energies_eV": {"on an inner site of the electrode's N, which is pushed towards the interface or into it": {"HSE06": 5.4, "LAK": 5.7, "r²SCAN": 5.52}, "in a vacancy of N that the electrode already has": {"HSE06": 1.23, "LAK": 1.09, "r²SCAN": 1.04}}, "moving_its_O_to_the_nearer_interface_eV": {"HSE06": 3.7, "LAK": 4.03, "r²SCAN": 3.91}, "electron_barrier_of_the_clean_interface_eV": {"HSE06": 2.16, "LAK": 2.04, "r²SCAN": 1.93}, "agreement_of_the_functionals": {"formation_energy": "the same sign in all, with a spread of 0.31 eV, or 5% of its mean size"}, "relaxed_structure": {"HSE06": {"bonds_angstrom": {"Hf178": {"O186": 1.96, "O161": 2.0, "O174": 2.07, "O190": 2.09, "O194": 2.23, "O172": 2.26}, "Hf156": {"O164": 2.01, "O152": 2.03, "O146": 2.03, "O140": 2.04, "O142": 2.11, "O172": 2.26}, "Hf184": {"O199": 1.94, "O176": 2.03, "O188": 2.12, "O194": 2.13, "O171": 2.16, "O189": 2.21}, "Hf158": {"O150": 2.01, "O146": 2.01, "O174": 2.04, "O162": 2.07, "O171": 2.15, "O141": 2.2}}, "distances_across_the_vacancy_angstrom": {"Hf178–Hf158": {"now": 3.68, "clean": 3.42}, "Hf184–Hf158": {"now": 3.71, "clean": 3.43}, "Hf178–Hf184": {"now": 3.75, "clean": 3.46}, "Hf178–Hf156": {"now": 3.81, "clean": 3.49}, "Hf156–Hf158": {"now": 3.96, "clean": 3.51}, "Hf156–Hf184": {"now": 4.37, "clean": 4.02}}, "largest_move_of_a_host_atom_angstrom": {"within 5 Å": 0.69, "beyond": 0.17}, "near_atoms_angstrom": {"O146": [0.25, 0.15, -1.84], "Hf178": [-1.26, 1.5, 1.14], "O174": [0.46, 2.3, 0.31], "Hf184": [1.54, -0.95, 1.56], "Hf156": [-1.38, -1.06, -1.69], "O172": [-2.47, -0.02, -0.01], "O194": [0.23, 0.48, 2.44], "Hf158": [1.58, 1.52, -1.2], "O171": [2.62, 0.05, -0.01], "O188": [-0.25, -1.92, 2.14], "O176": [1.36, -2.53, 0.3], "O164": [-1.3, -2.62, -0.43], "O161": [-2.24, 2.5, -0.3], "O190": [-2.44, 0.51, 2.54], "O142": [-2.53, 0.43, -2.64], "O140": [-0.23, -2.03, -3.06], "Hf180": [-0.32, -3.65, 1.05], "O189": [2.9, 0.47, 2.55], "O141": [2.76, 0.48, -2.74], "O186": [-1.13, 3.13, 2.21], "O162": [3.17, 2.53, -0.34], "O199": [2.41, -1.97, 2.98], "O150": [1.82, 2.94, -2.59], "O152": [-2.95, -2.08, -2.47]}}, "r²SCAN": {"bonds_angstrom": {"Hf178": {"O161": 2.01, "O186": 2.04, "O190": 2.1, "O174": 2.12, "O194": 2.24, "O172": 2.24}, "Hf156": {"O164": 2.03, "O146": 2.06, "O152": 2.06, "O140": 2.06, "O142": 2.11, "O172": 2.26}, "Hf184": {"O199": 1.99, "O176": 2.04, "O188": 2.12, "O171": 2.14, "O194": 2.14, "O189": 2.22}, "Hf158": {"O174": 2.01, "O146": 2.03, "O150": 2.04, "O162": 2.11, "O171": 2.12, "O141": 2.27}}, "distances_across_the_vacancy_angstrom": {"Hf178–Hf158": {"now": 3.53, "clean": 3.41}, "Hf184–Hf158": {"now": 3.57, "clean": 3.42}, "Hf178–Hf184": {"now": 3.57, "clean": 3.46}, "Hf178–Hf156": {"now": 3.6, "clean": 3.48}, "Hf156–Hf158": {"now": 3.74, "clean": 3.5}, "Hf156–Hf184": {"now": 4.17, "clean": 4.01}}, "largest_move_of_a_host_atom_angstrom": {"within 5 Å": 0.3, "beyond": 0.07}}}, "other_minima_without_the_electronic_search": {"HSE06": [{"eV_higher": 0.1, "spin_in_the_oxide_muB": 1.0}, {"eV_higher": 0.37}]}, "electrons": {"HSE06": {"oxide_edges_nearest_the_defect_in_the_clean_stack_eV": {"valence": -3.52, "conduction": 2.16}, "those_edges_as_the_layer_of_defects_shifts_them_eV": {"valence": -4.07, "conduction": 1.61}, "peaks_that_it_adds_in_that_gap": [{"eV": 1.24, "state": "empty", "states_on_the_near_atoms": 1.6, "mostly_on": ["Hf178", "Hf184", "O146"]}], "bader_electrons_gained_by_the_electrode": 0.74, "bader_charges": {"Hf178": 2.74, "Hf156": 2.74, "Hf184": 2.71, "Hf158": 2.74}, "their_changes_from_the_clean_stack": {"Hf178": -0.03, "Hf156": -0.04, "Hf184": -0.06, "Hf158": -0.02}, "spin_on_the_near_atoms_muB": 0.0, "shift_of_the_oxide's_bands_eV_by_distance_from_that_interface": {"4 Å": -0.37, "8 Å": -0.55, "12 Å": -0.5, "15 Å": -0.34, "18 Å": -0.2}}, "LAK": {"oxide_edges_nearest_the_defect_in_the_clean_stack_eV": {"valence": -2.76, "conduction": 2.04}, "those_edges_as_the_layer_of_defects_shifts_them_eV": {"valence": -3.05, "conduction": 1.76}, "peaks_that_it_adds_in_that_gap": [{"eV": -0.69, "state": "filled", "states_on_the_near_atoms": 0.9, "mostly_on": ["Hf178", "Hf184", "Hf156", "O146"]}, {"eV": 0.93, "state": "empty", "states_on_the_near_atoms": 0.9, "mostly_on": ["Hf178", "Hf156", "Hf184"]}], "bader_electrons_gained_by_the_electrode": 0.36, "bader_charges": {"Hf178": 2.37, "Hf156": 2.68, "Hf184": 2.64, "Hf158": 2.72}, "their_changes_from_the_clean_stack": {"Hf178": -0.41, "Hf156": -0.1, "Hf184": -0.14, "Hf158": -0.05}, "spin_on_the_near_atoms_muB": 0.89, "shift_of_the_oxide's_bands_eV_by_distance_from_that_interface": {"4 Å": -0.19, "8 Å": -0.29, "12 Å": -0.24, "15 Å": -0.16, "18 Å": -0.09}}, "r²SCAN": {"oxide_edges_nearest_the_defect_in_the_clean_stack_eV": {"valence": -2.65, "conduction": 1.93}, "those_edges_as_the_layer_of_defects_shifts_them_eV": {"valence": -2.93, "conduction": 1.66}, "peaks_that_it_adds_in_that_gap": [{"eV": -0.51, "state": "filled", "states_on_the_near_atoms": 0.9, "mostly_on": ["Hf178", "Hf184", "Hf156", "O146"]}, {"eV": 0.92, "state": "empty", "states_on_the_near_atoms": 0.9, "mostly_on": ["Hf178", "Hf156", "Hf184"]}], "bader_electrons_gained_by_the_electrode": 0.34, "bader_charges": {"Hf178": 2.34, "Hf156": 2.63, "Hf184": 2.59, "Hf158": 2.67}, "their_changes_from_the_clean_stack": {"Hf178": -0.39, "Hf156": -0.11, "Hf184": -0.14, "Hf158": -0.05}, "spin_on_the_near_atoms_muB": 0.89, "shift_of_the_oxide's_bands_eV_by_distance_from_that_interface": {"4 Å": -0.19, "8 Å": -0.28, "12 Å": -0.24, "15 Å": -0.16, "18 Å": -0.09}}}, "run_times": ["search of the defect's forms with the learned potential PET-MAD, 5 runs (303 to 305 atoms): 111 to 719 s each on 16 vCPUs (AMD EPYC, Intel Xeon).", "relaxation with r²SCAN, 19 runs (303 to 305 atoms): 142 to 1,167 s each on 16 vCPUs (AMD EPYC, Intel Xeon).", "single point with r²SCAN, 11 runs (303 to 305 atoms): 286 to 3,297 s each on 32 vCPUs (AMD EPYC, AMD EPYC 9755).", "relaxation with r²SCAN, 6 runs (303 atoms): 718 to 2,971 s each on 32 vCPUs (AMD EPYC, AMD EPYC 9755, Intel Xeon).", "relaxations with a learned potential, and not DFT, 5 runs (303 to 305 atoms): 11 to 15 s each on one shared H100.", "single point with r²SCAN (303 atoms): 1,881 s on 60 vCPUs (Intel Xeon).", "single point with HSE06, 6 runs (303 to 305 atoms): 528 to 1,421 s each on one H200.", "relaxation with HSE06 (304 atoms): 57 s on one H200.", "relaxation with HSE06, 3 runs (303 atoms): 1,318 to 3,229 s each on 60 vCPUs (Intel Xeon).", "run in the DFT code that needed a larger machine (303 atoms): 4,674 s on 60 vCPUs (Intel Xeon).", "relaxation with HSE06 (303 atoms): 445 s on one H100.", "single point with HSE06, 2 runs (303 atoms): 278 to 369 s each on one H100.", "single point with LAK, 6 runs (303 to 305 atoms): 719 to 2,631 s each on 32 vCPUs (AMD EPYC, AMD EPYC 9755).", "survey of an interstitial's places with the learned potential PET-MAD, 2 runs (305 atoms): 151 to 226 s each on 16 vCPUs (Intel Xeon).", "single point with PBEsol, 5 runs (303 to 305 atoms): 434 to 1,113 s each on 32 vCPUs (AMD EPYC, Intel Xeon)."]}